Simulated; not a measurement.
{"formula": "Al2SeO6", "space_group": "Pnnm", "property": "spin–orbit splittings at the band edges", "method": {"name": "r²SCAN with spin–orbit coupling", "program": "dft", "known_error": "In our tests on 11 semiconductors with no atom heavier than tellurium, r²SCAN's split-off energies were typically 5% under the measured ones (in Carrier and Wei, arXiv:cond-mat/0403409), while its gaps are usually too narrow, and its spin splittings have had only one test against measurement (Sakano et al., arXiv:1205.3005)."}, "notes": ["The bands, and so the gap, were made self-consistent with spin–orbit coupling, with no atom moved.", "The crystal has an inversion, which with time reversal keeps every level twofold, so no band's spins are split.", "The remaining notes are on the crystal's structure and ground state.", "The gap in r²SCAN is typically 20 to 30% too narrow, by our tests."], "values": {"r²SCAN_gap_without_the_coupling_eV": 3.47, "r²SCAN_gap_with_the_coupling_eV": 3.47, "valence_top_at": "Γ", "conduction_bottom_at": "Γ", "valence_spin_splitting_meV": 0, "valence_spin_splitting_coefficient_α_eV_Å": 0, "conduction_spin_splitting_meV": 0, "conduction_spin_splitting_coefficient_α_eV_Å": 0}, "structure": {"cell": {"a": 4.474, "b": 4.775, "c": 7.928}, "sites": [["Al", "4e", 0, 0, 0.1912], ["Se", "2c", 0, 0.5, 0], ["O", "4g", 0.1995, 0.1852, 0], ["O", "8h", 0.2257, 0.6632, 0.163]], "relaxed_in": "r²SCAN", "starting_structure": "a calculated one from the Alexandria database"}, "ground_state": {"method": "r²SCAN", "program": "dft", "energy_above_hull_meV_per_atom": 38, "magnetic_order": "none"}, "notes_on_the_results": {"notes": ["Without the coupling, neither edge is a threefold level that lies clear of the other bands, so no split-off energy is given."]}, "run_times": {"this_property": ["r²SCAN+SOC single point with band energies (18 atoms, 75 k-points, with a search for the band edges over many further k-points): 11 s on 16 vCPUs (AMD EPYC)."]}}